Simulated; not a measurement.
{"formula": "PdSiS3", "space_group": "C2/m", "property": "band gap under pressure", "method": {"name": "r²SCAN+rVV10, from cells of slightly less and more volume with the shape and atoms relaxed, at 0 K", "program": "dft", "known_error": "In our tests of r²SCAN on nine mostly stiff crystals without moments, the gap's dE/d ln V was on average 1.0 eV from the measured one and its dE/dP 7 meV per GPa, though a soft crystal's error per GPa can be many times that."}, "notes": ["Its molecules, chains or layers are only weakly bound to one another, so the modulus, and any slope per GPa, is rough.", "The remaining notes are on the crystal's structure and ground state.", "The gap in r²SCAN+rVV10 is typically 20 to 30% too narrow, by our tests."], "caution": "Some of these results are doubtful; see the notes after them.", "structure": {"cell": {"a": 14.015, "b": 3.403, "c": 9.081, "beta": 106.8}, "sites": [["Pd", "4i", 0.1103, 0, 0.4735], ["Si", "4i", 0.4153, 0, 0.196], ["S", "4i", 0.1262, 0, 0.9548], ["S", "4i", 0.3251, 0, 0.3495], ["S", "4i", 0.4264, 0, 0.71]], "relaxed_in": "r²SCAN+rVV10", "starting_structure": "a calculated one, made by putting other elements into a structure from the Materials Project or the Crystallography Open Database and relaxing it with the learned potential PET-OMat"}, "values": {"gap_slope_with_pressure_meV_per_GPa": -59.1, "gap_slope_with_log_volume_eV": 1.34, "least_direct_gap_slope_with_log_volume_eV": 0.65, "hydrostatic_bulk_modulus_GPa": 22.6}, "ground_state": {"method": "r²SCAN+rVV10", "program": "dft", "energy_above_hull_meV_per_atom": 16, "band_gap_eV": 1.33, "magnetic_order": "none"}, "notes_on_the_results": {"notes": ["With 2% less and more volume (steps of 0.02 in ln V), and the shape and atoms relaxed, the pressure changes by +0.51 and −0.40 GPa, which is a bulk modulus of 22.6 GPa. Each 1% of volume changes a by 0.46%, b by 0.06% and c by 0.47%, and the angles too.", "The r²SCAN+rVV10 gap changes by −27 meV when squeezed and by +27 meV when stretched, so dE/d ln V is 1.34 eV and dE/dP is −59.1 meV per GPa.", "The least direct gap changes by −13 meV when squeezed and by +13 meV when stretched, so its dE/d ln V is 0.65 eV and its dE/dP is −28.9 meV per GPa.", "A slope of under 1 eV in the volume is within the method's error, so even its sign is unsure."]}, "run_times": {"this_property": ["r²SCAN+rVV10 relaxation in a fixed cell, 9 runs (10 atoms, 225 k-points): from 8 s (1 step) to 23 s (5 steps) on 16 vCPUs (AMD EPYC), summing to 2.2 min.", "r²SCAN+rVV10 single point with band energies, 3 runs (10 atoms, 60 k-points): from 7 s (bands at 61 k-points) to 9 s (bands at 68 k-points) on 16 vCPUs (AMD EPYC), summing to 24 s.", "Together these used 42 vCPU-minutes."]}}